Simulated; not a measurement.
{"formula": "C18H28MnN6O2S2", "space_group": "P-1", "property": "magnetocrystalline anisotropy and orbital moments", "method": {"name": "r²SCAN with spin–orbit coupling, in the projected form, by second variation", "program": "dft", "known_error": "On insulators with first-row d³ or high-spin d⁵ ions in our tests, it missed the measured anisotropy by up to 0.35 meV per magnetic atom. On eight of those in the DFT code, second variation missed by up to 0.13 meV, which was half of that crystal's measured value, and gave the wrong sign for one with a tiny anisotropy. r²SCAN has no unique form for spins that can tilt. On 60 random magnets with small cells, in the DFT code but with older PAW data and coarser k-meshes, the spin–orbit part in its multicollinear form, which we trust less, differed from the projected form's by a median of 21%, and had the other sign for 6. In the projected form, second variation came within 10% of self-consistent runs for 56 of the 58 of those that had both."}, "notes": ["These values belong to the calculated collinear order, which may well not be the real one, and another order would have others.", "The anisotropy is for 0 K, and includes the dipolar energy.", "The remaining notes are on the crystal's structure and ground state.", "Without a U, the gap in r²SCAN+rVV10 of a compound with moments on an open d shell can be several times too narrow.", "r²SCAN+rVV10 can choose the wrong magnetic order, or give one to a crystal that really has none."], "caution": "Some of these results are doubtful; see the notes after them.", "values": {"anisotropy_constant_MJ_per_m3": 0.0039, "anisotropy_energy_meV_per_magnetic_atom": 0.013, "easy_axis": "[0.47 1 −0.77]", "hard_axis": "[1 −0.58 −0.08]", "direction_is_clear_of_the_known_error": false, "spin_magnetisation_T": 0.11}, "structure": {"cell": {"a": 6.968, "b": 8.24, "c": 10.097, "alpha": 75.68, "beta": 84.12, "gamma": 77.88}, "sites": [["N", "2i", 0.0862, 0.2135, 0.8402], ["N", "2i", 0.1334, 0.0751, 0.1519], ["N", "2i", 0.2279, 0.63, 0.5422], ["H", "2i", -0.0031, 0.3803, 0.9659], ["H", "2i", 0.0059, 0.8437, 0.5587], ["H", "2i", 0.0694, 0.6335, 0.7984], ["H", "2i", 0.1812, 0.0724, 0.695], ["H", "2i", 0.18, 0.5748, 0.3555], ["H", "2i", 0.2391, 0.8881, 0.4859], ["H", "2i", 0.274, 0.3048, 0.5164], ["H", "2i", 0.2063, 0.8065, 0.6637], ["H", "2i", 0.3238, 0.7323, 0.3439], ["H", "2i", 0.3516, 0.6343, 0.1313], ["H", "2i", 0.3584, 0.8507, 0.8697], ["H", "2i", 0.4256, 0.5137, 0.4048], ["H", "2i", 0.4797, 0.807, 0.1044], ["H", "2i", 0.4528, 0.3487, 0.9957], ["Mn", "1a", 0, 0, 0], ["C", "2i", 0.0593, 0.3701, 0.8647], ["C", "2i", 0.1018, 0.5117, 0.7705], ["C", "2i", 0.1628, 0.1981, 0.7153], ["C", "2i", 0.1655, 0.8013, 0.5637], ["C", "2i", 0.183, 0.4953, 0.639], ["C", "2i", 0.2147, 0.33, 0.6143], ["C", "2i", 0.2507, 0.1067, 0.2128], ["C", "2i", 0.2924, 0.611, 0.4044], ["C", "2i", 0.4243, 0.7233, 0.0548], ["O", "2i", 0.2836, 0.8198, 0.9568], ["S", "2i", 0.4088, 0.15, 0.3004]], "relaxed_in": "r²SCAN+rVV10", "starting_structure": "a measured one from the Crystallography Open Database"}, "ground_state": {"method": "r²SCAN+rVV10", "program": "dft", "energy_above_hull_meV_per_atom": 181, "magnetic_order": "ferromagnetic", "kind_of_order_is_decided_in_this_method": false}, "notes_on_the_results": {"notes": ["Spin–orbit coupling is added to the collinear state by second variation. In r²SCAN the spin moments within atomic spheres are Mn 4.18 μB. Without spin–orbit coupling, and on a rough k-mesh, the gap is about 2.3 eV.", "The easiest direction comes out as [0.47 1 −0.77]. Spins along [0.72 0.58 1] cost 0.0132 meV per magnetic atom more, and along [1 −0.58 −0.08], the hardest, 0.0382. The barrier between the first two is K = 0.0039 MJ/m³. K is less than semilocal functionals usually miss by in an insulator, so which direction is easier isn't settled.", "In meV per magnetic atom, the energy along [0.72 0.58 1] less that along [0.47 1 −0.77] is made of +0.0152 from spin–orbit coupling in second variation and −0.0019 from the dipolar fields between the atoms (without a sample's shape). Half the change in each element's spin–orbit energy is N −0.0001, H +0.0000, Mn +0.0129, C +0.0006, O +0.0009, S +0.0011. That splits what two elements cause together equally between them, and would add up to the first part if second order were exact.", "Orbital moments projected on orthogonalised (Löwdin) atomic orbitals are all under 0.002 μB.", "The anisotropy field 2|K|/M would be 0.091 T and the hardness 0.66, but no field, magnetic hardness or energy product is given as a value, since K's sign isn't settled.", "The dipolar part is summed over the spin density of the run without spin–orbit coupling. It leaves out each atom's field on itself, taking an atom to be all the points that lie nearest to it. With touching spheres as the atoms, it would be +0.0017 meV per magnetic atom, in place of −0.0019.", "In its projected form, r²SCAN sees the spin density only along the direction that is being tested, so a tilt of the spins away from that direction has no exchange field.", "The finest k-mesh has 144 points, with a smearing of 0.05 eV. The directions are compared by their free energies at that smearing. The PAW data and the cutoff, of 594 eV, are the defaults of the DFT code.", "The remaining notes are on the crystal's structure and ground state.", "Its volume ends 6% smaller than in the measured structure from which it began. The calculation leaves out thermal and zero-point expansion.", "The magnetic order is undecided, since the lowest states are too close to rank with confidence."]}, "run_times": {"this_property": ["r²SCAN single point (57 atoms, 18 k-points, spin-polarised): 21 s on 8 vCPUs (Intel Xeon).", "NumPy and SciPy, dipolar sum over the spin density: 53 s on 8 vCPUs (Intel Xeon).", "r²SCAN single point with force-theorem magnetic anisotropy, continued from the converged state, 2 runs (57 atoms, 18 k-points, spin-polarised): 55 s and 3.0 min (144-point k-mesh for the non-self-consistent bands) on 8 vCPUs (Intel Xeon).", "Together these used 41 vCPU-minutes."]}}